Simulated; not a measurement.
{"formula": "Fe3V5O16", "space_group": "P2", "property": "plasma frequency and Fermi velocity", "method": {"name": "r²SCAN+U (U = 2.5 eV on Fe and 1 eV on V)", "program": "The DFT code and BoltzTraP2 26.3.1", "known_error": "In our tests on 28 metals, its plasma frequencies missed the measured ones by 13% in the median and were mostly too high, most of all in the magnets Fe and FeSn, at 1.7 and 2.6 times the measured."}, "notes": ["These figures depend on the U, and this method can leave a real Mott insulator metallic.", "These are the figures of the magnetic order that is given, and can change much with that order.", "The remaining notes are on the crystal's structure and ground state.", "r²SCAN+U can choose the wrong magnetic order, or give one to a crystal that really has none."], "caution": "Some of these results are doubtful; see the notes after them.", "values": {"plasma_frequency_eV": null, "rms_fermi_velocity_1e5_m_per_s": null, "resistivity_times_mean_free_path_1e-16_ohm_m2": null, "spin_polarisation_of_current_percent": null}, "structure": {"cell": {"a": 4.483, "b": 10.978, "c": 4.831, "beta": 90.35}, "sites": [["Fe", "1a", 0, 0, 0], ["Fe", "1b", 0, 0.3261, 0.5], ["Fe", "1c", 0.5, 0.7475, 0], ["V", "1a", 0, 0.5004, 0], ["V", "1b", 0, 0.8203, 0.5], ["V", "1c", 0.5, 0.252, 0], ["V", "1d", 0.5, 0.0745, 0.5], ["V", "1d", 0.5, 0.5738, 0.5], ["O", "2e", 0.2127, 0.8547, 0.8145], ["O", "2e", 0.2294, 0.4789, 0.3369], ["O", "2e", 0.2396, 0.3524, 0.8493], ["O", "2e", 0.2455, 0.9753, 0.3448], ["O", "2e", 0.2602, 0.7246, 0.3481], ["O", "2e", 0.2706, 0.5971, 0.8358], ["O", "2e", 0.2807, 0.2209, 0.3137], ["O", "2e", 0.2801, 0.1088, 0.8131]], "relaxed_in": "r²SCAN+U (U = 2.5 eV on Fe and 1 eV on V)", "starting_structure": "a calculated one from the Alexandria database"}, "ground_state": {"method": "r²SCAN+U", "program": "dft", "energy_above_hull_meV_per_atom": 34, "magnetic_order": "ferrimagnetic"}, "notes_on_the_results": {"notes": ["BoltzTraP2 interpolated the bands from 13932 irreducible k-points. The sums over the Fermi surface are at 300 K, without spin–orbit coupling. The plasma frequency is Drude's, unscreened. All electrons are taken to have one mean free path λ, which isn't calculated. Correlations that make electrons heavier are left out. The figures below failed a check, so they are only a guide, and aren't given as values.", "The plasma frequency is 0.39 eV at 7° from the normal to the ab plane, 0.25 at 7° from a and 0.01 along b, with a root mean square of 0.27. The root-mean-square velocity is 1.90 × 10⁵ m/s.", "The resistivity times λ is 687 × 10⁻¹⁶ Ω m² at 6° from the normal to the ab plane, 1400 at 6° from a and over 100000 along b, with a harmonic mean of 1400. A product of over 999 isn't given as a value, since it is only rough, and the k-mesh's noise can make it far too low.", "The mean plasma frequency is 0.00 eV for the majority spin and 0.27 eV for the minority spin, which add in squares. In these sums the two spins have 0.00 and 0.01 states per eV and atom. With one relaxation time, the current's spin polarisation is 100%, in favour of the minority spin.", "With under 0.02 states per eV and atom at the Fermi level the sums are unsure, since the k-meshes may miss or misjudge such small pockets of carriers. The valence and conduction bands overlap by next to nothing, if at all, so the number of carriers depends strongly on the temperature.", "These figures aren't quite converged: between the two densest k-meshes that were used, the lowest, the middle and the highest plasma frequency differ by 0.00, 0.01 and 0.02 eV, and their root mean square by 4%.", "A plasma frequency under 0.2 eV may be mostly the k-mesh's noise.", "The remaining notes are on the crystal's structure and ground state.", "The crystal comes out as a metal with its U, which suits insulators: a U favours moments, and an order of charges or orbitals that would open a gap can be missed."]}, "run_times": {"this_property": ["r²SCAN+U single point with band energies, 55 runs (24 atoms, 400 k-points, spin-polarised): from 89 s (bands at 100 k-points) to 5.0 min (bands at 462 k-points) on 16 vCPUs, summing to 2.7 h.", "BoltzTraP2, band interpolation and Boltzmann transport, 4 runs (24 atoms, 6 bands): from 4 s (100 irreducible k-points) to 16 s (1,895 irreducible k-points) on 4 vCPUs (AMD EPYC), summing to 30 s.", "BoltzTraP2, band interpolation and Boltzmann transport, 2 runs (24 atoms, 6 bands): 2.3 min (5,084 irreducible k-points) and 12 min (13,932 irreducible k-points) on 32 vCPUs (AMD EPYC).", "Together these used 51 vCPU-hours."]}}